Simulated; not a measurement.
{"formula": "CrPuO3", "space_group": "Pnma", "property": "relaxed structure and formation energy", "method": {"name": "r²SCAN", "program": "dft", "known_error": "On compounds of Pa to Cm in our tests, with or without rVV10, it missed over 50 measured formation enthalpies by 0.07 to 0.08 eV per atom and 147 volumes by 2.2% on average."}, "notes": ["A learned potential took the relaxation's first steps, and DFT finished it. No distortion of lower symmetry was looked for, except any that an order of spins or orbitals brings, so the crystal may be unstable against one.", "The values with spin–orbit coupling rest on a further run, with no atom moved and the spins started along c. All the others leave it out. With Pa to Cm we haven't tested the coupling's effect on the formation energy against measurement, and it can differ much between functionals and between programs.", "The hull is built from a list of measured and predicted phases of these elements, in the same method. Most of those were relaxed by a learned potential and then loosely by DFT, which in a few left the potential's cell as it was.", "In our tests the cohesive energies of 22 transition metals missed by 0.4 eV per atom on average, and a compound carries its elements' errors in proportion.", "In our tests the cohesive energies of Th to Cm missed by up to 1 eV per atom.", "The density takes Pu's mass number as 244.", "A label such as O1 counts that element's sites, in the structure's order.", "Our list of phases has no other structure of this formula, so none was compared.", "The relaxed crystal is itself among the listed phases, one from the Materials Project.", "A partly filled 5f shell has several states in r²SCAN, and a calculation can end in one that is up to 0.1 eV per atom above the lowest, with another gap and another ranking of the magnetic orders.", "The moments on plutonium are the spins alone, without the orbital moment, which opposes the spin and is usually as large or larger. The real moments on plutonium, and their order, may be quite different, or they may vanish. With five 5f electrons plutonium's real moment is about 1 μB at most, and with six it is zero, so a larger spin here doesn't mean a larger real moment.", "Plutonium has no stable isotope, so this crystal is radioactive.", "With spin–orbit coupling a gap in r²SCAN is usually too narrow, so it needn't be nearer the real one than the gap without.", "r²SCAN can choose the wrong magnetic order, or give one to a crystal that really has none."], "caution": "Some of these results are doubtful; see the notes after them.", "values": {"formation_energy_eV_per_atom": -2.997, "energy_above_hull_meV_per_atom": 0, "cohesive_energy_eV_per_atom": 6.05, "band_gap_eV": 0.64, "gap_is_direct": true, "least_direct_gap_eV": 0.64, "density_g_per_cm3": 10.02, "volume_Å3_per_atom": 11.4, "magnetic_order": "antiferromagnetic", "kind_of_order_is_decided_in_this_method": false, "net_moment_μB_per_formula_unit": 0.0, "formation_energy_with_spin_orbit_eV_per_atom": -2.974, "band_gap_with_spin_orbit_eV": 0.48, "dimensions_of_bonding": 3, "is_polar": false, "nearest_neighbours_Å": {"Cr–O": 1.96, "Pu–O": 2.36}, "neighbours": {"Cr": "6 O (2 at 1.96 and 4 at 1.98 Å) [CrO₆ octahedron]", "Pu": "10 O at 2.36 to 3.10 Å [2 more O at 3.28 Å]", "O1": "2 Cr at 1.96 Å (157° apart) and 4 Pu (2 at 2.37 to 2.50 and 2 at 3.01 to 3.10 Å)", "O2": "2 Cr at 1.98 Å (153° apart) and 3 Pu (1 at 2.36, 1 at 2.62 and 1 at 2.72 Å)"}, "shortest_distances_of_other_pairs_Å": {"Cr–Pu": 3.19, "Pu–Pu": 3.83, "Cr–Cr": 3.84}, "lowest_mixture_of_other_formulas": [{"formula": "Pu13O24", "space_group": "P1", "share_of_atoms": 0.569, "formation_energy_eV_per_atom": -3.567, "structure_is_by_analogy": true}, {"formula": "Cr2O3", "space_group": "R-3c", "share_of_atoms": 0.385, "formation_energy_eV_per_atom": -2.435, "structure_is_from": "the Materials Project"}, {"formula": "Cr", "share_of_atoms": 0.046}], "energy_above_that_mixture_meV_per_atom": -30}, "measured": ["Measured: density 9.727 g/cm³ (perovskite, from unit-cell volume)."], "structure": {"cell": {"a": 5.454, "b": 7.686, "c": 5.44}, "sites": [["Cr", "4a", 0, 0, 0], ["Pu", "4c", 0.0332, 0.25, 0.497], ["O", "4c", 0.4859, 0.25, 0.5702], ["O", "8d", 0.2019, 0.5345, 0.7019]], "relaxed_in": "r²SCAN", "before_relaxation": {"source": "a calculated one from the Open Quantum Materials Database", "space_group": "Pnma", "cell": {"a": 5.529, "b": 7.735, "c": 5.463}, "sites": [["Cr", "4a", 0, 0, 0], ["Pu", "4c", 0.0391, 0.25, 0.4935], ["O", "4c", 0.4811, 0.25, 0.5796], ["O", "8d", 0.2047, 0.5402, 0.7041]]}}, "notes_on_the_results": {"notes": ["In r²SCAN+U the crystal comes out ferrimagnetic instead.", "Through its 6 O, Cr shares faces with 4 Pu, edges with 4 Pu, and corners with 6 Cr (Cr–O–Cr 153 to 157°). Through its 10 O, Pu shares faces with 4 Cr and 2 Pu, edges with 4 Cr and 4 Pu, and corners with 8 Pu.", "The formation energy is relative to antiferromagnetic bcc Cr, distorted δ-Pu (not its usual form, antiferromagnetic in r²SCAN, unlike the real metal) and O₂ molecules.", "The magnetic order is undecided, since the lowest states are too close to rank with confidence.", "The gap depends on the order: in r²SCAN and on the same k-points, another state, with a net moment of 5.0 μB per formula unit, has a gap that is 0.30 eV narrower.", "In its magnetic order, a distortion shifts atoms by up to 0.02 Å, which is averaged out in the structure that is given.", "The band gap is direct, at Γ. r²SCAN puts the filled 5f levels of plutonium too high and the empty ones too low, so the real gap may be much wider than r²SCAN's, as it was by 1.5 to 2 eV in our tests of three dioxides.", "Spin–orbit coupling changes the gap by at most a third, and on average narrows the direct gaps by under a third of the least one, so the bands are taken not to be inverted by it."]}, "run_times": {"relaxation_and_ground_state": ["r²SCAN single point, 6 runs (20 atoms, spin-polarised): from 72 s (36 k-points) to 2.6 min (72 k-points, light settings) on 4 vCPUs (Intel Xeon), summing to 9.9 min.", "r²SCAN single point, 39 runs (spin-polarised): from 13 s (20 atoms, 72 k-points, light settings) to 3.2 min (20 atoms, 200 k-points) on 16 vCPUs, summing to 29 min.", "r²SCAN relaxation, 4 runs (20 atoms, spin-polarised): from 2.8 min (90 k-points, 7 steps) to 5.8 min (180 k-points, 8 steps) on 16 vCPUs, summing to 16 min.", "r²SCAN single point with band energies, 3 runs (20 atoms, spin-polarised): from 58 s (200 k-points, bands at 6 k-points) to 1.7 min (200 k-points, bands at 180 k-points) on 16 vCPUs, summing to 3.7 min.", "r²SCAN+SOC single point with band energies, 2 runs (20 atoms, 72 k-points): 2.2 min (bands at 15 k-points) and 12 min (with a search for the band edges over many further k-points) on 16 vCPUs.", "Together these used 18 vCPU-hours."]}}